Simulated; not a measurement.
{"material": "amorphous La₂O₃", "defect": "Ba in place of La", "method": "These results are calculated by density functional theory, in the hybrid HSE06 unless a key names another functional. The film is modelled by 6 periodic cells, with no surface, which were chosen from 9 for a low energy and a wide gap. First the learned potential PET-MAD-S 1.6 quenched them from the melt at about 400 K/ps, with springs to keep hot anions from pairing. r²SCAN then aged each by keeping whichever of over 100 local disturbances lowered it, and r²SCAN+rVV10 relaxed it to zero stress. Plain r²SCAN then relaxed its atoms once more. Each site is a random La atom of a cell. The film only relaxes about the defect, and isn't melted or annealed with it, so an impurity that was there during growth may be bonded otherwise. Our plane-wave PAW DFT code relaxed each charge at fixed volume and spin, first in r²SCAN (500 eV) from distorted starts and from the neighbouring charges' structures, and then in HSE06 (450 eV) from the best of those, at Γ. Spin–orbit coupling and zero-point motion are left out. Charged cells have Kumagai and Oba's correction, and vertical levels that of Gake et al., both in our own code, with the film's dielectric constants from perturbation theory in r²SCAN, at Γ in one to three of its cells.", "known_error": "In our tests, mostly on vacancies, H and main-group guests in oxides and nitrides, a site's thermodynamic level in HSE06 moved by 0.05 eV in VASP at the same structures (root mean square), by 0.2 in a cell four times as large, and by 0.2 with 60% more starts, which moved a mean of six sites by 0.1. Most hardly moved, and a few by 1 eV or more. Those starts moved HSE06's vertical levels by 0.4 eV, and formation energies in both HSE06 and r²SCAN by 0.2, apart from two sites in Si₃N₄. Where we compared them, HSE06's gaps of such cells lay from about 1.5 eV under measured ones (SiO₂ and AlN) to about 1 over (Nb₂O₅), so whether a level near an edge is in a real film's gap isn't settled.", "check_against_measurements": "In HSE06, eleven vertical levels in amorphous oxides were 0.9 eV from measured absorption, photoemission and detrapping energies (root mean square), which misses our bar of 0.6, though an absorption also has the attraction that these leave out. The error in a change was 1.2 eV, against 2.1 for predicting none. HSE06's thermodynamic levels in two silicate glasses failed against redox potentials in melts: under 80% of pairs were in order, and changes were worse than predicting none. A melt compensates each charge and these cells don't, and the errors follow the defect's charge, by about 1 eV for each unit.", "definitions": "A level is the Fermi level at which two relaxed charges are equal in energy, whatever barrier lies between them. A vertical level keeps the atoms of its first charge, and has no attraction between electron and hole. Each method's edges are its own highest filled and lowest empty levels of the same cell with nothing added. They can be tail states, and they and the film's own traps can lie on the miscoordinated atoms that a fast quench leaves. U is the level at which a charge gains an electron less that at which it loses one. It is given only at sites where every carrier is on or beside the defect, and the spin on the Ba changes in both steps with no bond between anions made or broken, so its mean needn't be the difference of the mean levels. A carrier counts as spread if under about half of it lies in a sphere of 15 atoms' volume. So small a cell can't hold a shallow, hydrogen-like state. A state with no unpaired electron is spin-restricted. Each method has its own state of each charge, which is the lowest that it found, except that one with a spread carrier has to be 0.7 eV lower to count, and one with a carrier trapped elsewhere 0.5 eV. Charges that weren't tried can be lower, as the film itself can trap further carriers. A bond is any contact within 0.45 Å of the covalent radii's sum that no third atom bridges at over 80°. Formation energies have the Fermi level at the method's own valence edge, and exchange atoms with bcc Ba and double hcp La. They leave out what the glass itself gained, where undoing the defect shows a gain. If the Ba held all the change, its formal valence would be the charge plus 3.", "charges_tried": ["0", "−1"], "sites": 6, "levels": [{"charges": "0/−1", "above_valence_edge_in_hse06_ev": {"mean": 0.74, "standard_deviation": 0.2, "sites": 6}, "below_conduction_edge_in_hse06_ev": {"mean": 4.02, "standard_deviation": 0.25, "sites": 6}, "above_valence_edge_by_site_in_hse06_ev": [0.81, 0.64, 1.0, 0.59, 0.49, 0.89], "above_valence_edge_where_all_carriers_are_on_or_beside_the_defect_in_hse06_ev": {"mean": 0.68, "standard_deviation": 0.16, "sites": 5}, "above_valence_edge_in_r2scan_ev": {"mean": 0.27, "standard_deviation": 0.07, "sites": 6}, "notes_on_hse06": ["At 5 of the 6 sites the spin changes on the atoms beside the Ba, and hardly on the Ba itself.", "At 1 of the 6 sites a carrier lies mainly on the film's atoms beyond the defect's first neighbours at charge 0, in a trap that the film has anyway or that the defect made."]}], "vertical_levels": [{"from_charge": "0", "to_charge": "−1", "above_valence_edge_in_hse06_ev": {"mean": 2.38, "standard_deviation": 0.39, "sites": 5}, "below_conduction_edge_in_hse06_ev": {"mean": 2.4, "standard_deviation": 0.37, "sites": 5}, "above_valence_edge_by_site_in_hse06_ev": [2.89, 2.32, null, 2.15, 1.89, 2.62], "notes_on_hse06": ["At 1 of the 6 sites there is no value, as a carrier lay away from the defect, the orbital nearest the gap wasn't the defect's, the changed state wasn't found on it, or a calculation failed. The mean leaves such sites out."]}], "states_in_hse06": [{"charge": "0", "sites_by_where_its_carriers_lie": {"on or beside the defect": 5, "some trapped elsewhere in the film": 1}, "sites_where_it_is_the_lowest_of_the_charges_tried_somewhere_in_the_gap": 6, "sites_by_unpaired_electrons": {"1": 6}, "sites_by_element_with_most_spin": {"O": 6}, "the_guests_spin_and_bonds_are_of": "the 5 of these sites with no carrier elsewhere", "spin_on_the_added_Ba_where_the_state_has_unpaired_electrons": {"mean": 0.01, "standard_deviation": 0.01, "sites": 5}, "bonds_of_the_added_Ba": {"O": {"mean_number": 6.8, "mean_length_angstrom": 2.72}}, "formation_energy_in_r2scan_ev": {"mean": 4.01, "standard_deviation": 0.3, "sites": 6}}, {"charge": "−1", "sites_where_it_is_the_lowest_of_the_charges_tried_somewhere_in_the_gap": 6, "sites_by_unpaired_electrons": {"0": 6}, "bonds_of_the_added_Ba": {"O": {"mean_number": 6.5, "mean_length_angstrom": 2.71}}, "formation_energy_in_r2scan_ev": {"mean": 4.29, "standard_deviation": 0.33, "sites": 6}}], "film": {"cells": 6, "atoms_in_a_cell": {"La": 42, "O": 63}, "atoms_of_all_its_cells_by_number_of_bonds_in_r2scan": {"La": {"5": 21, "6": 139, "7": 86, "8": 6}, "O": {"3": 15, "4": 277, "5": 82, "6": 4}}, "density_in_r2scan_rvv10_g_per_cm3": 6.2, "static_dielectric_constant_in_r2scan": 27.33, "electronic_dielectric_constant_in_r2scan": 4.31, "gap_in_hse06_ev": 4.76, "gap_in_r2scan_ev": 3.74, "cells_found_to_trap_one_hole_stably_with_nothing_added_in_hse06": "6 of 6", "level_of_that_hole_above_valence_edge_in_hse06_ev": {"mean": 0.87, "standard_deviation": 0.08, "sites": 6}, "cells_found_to_trap_one_electron_stably_with_nothing_added_in_hse06": "6 of 6", "level_of_that_electron_above_valence_edge_in_hse06_ev": {"mean": 4.09, "standard_deviation": 0.18, "sites": 6}}, "run_times": ["a batch of r²SCAN relaxations in our DFT code, 61 runs (105 atoms): 15 to 593 s each on 16 vCPUs (AMD EPYC, Intel Xeon).", "a batch of HSE06 relaxations in our DFT code, 29 runs (105 atoms): 50 to 1,939 s each on 16 vCPUs (AMD EPYC, Intel Xeon).", "a batch of HSE06 single points in our DFT code, 5 runs (105 atoms): 44 to 59 s each on 16 vCPUs (AMD EPYC)."]}